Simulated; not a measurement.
{"series": "Monolayers of CuInP₂S₆'s type, with X, Ga and S", "what_changes": "the element X", "about": "These values are gathered from the members' own records, and the series may have further members that aren't given here. A pair of members is compared in the methods that have both. The methods disagree on it if two put it in opposite orders, each by more than any stated margin, and it's otherwise too close to tell if one is within that margin. Signs are counted likewise. A percentage is null where the mean size is within the margin. Agreement between methods doesn't show that they're right.", "quantities": [{"quantity": "the size of the polarisation, in pC/m", "methods_and_checks": ["Plane-wave PAW DFT in VASP, for free-standing layers with static nuclei, each in its method's own structure. Any values in HSE06 or the RPA are instead single points on the r²SCAN+rVV10 structures. Each layer's type of structure is assumed, and it may never have been made in that form. The cell is hexagonal, with 10 atoms. The polar shift is the height of the mobile ion (Cu or Ag) over the middle of the chalcogens' two planes. The barrier is the top of the path over the polar form, with that form's lattice held. Polarisations, energies and gaps weren't checked against measurements. r²SCAN+rVV10's polar displacements are 21% off those measured in bulk crystals."], "members": [{"member": "AgGaP₂S₆", "r²SCAN+rVV10": 0.0, "r²SCAN": 0.0, "PBEsol": 0.0, "LDA": 0.0}, {"member": "CuGaP₂S₆", "note": "In r²SCAN+rVV10, r²SCAN, PBEsol and LDA another form lies lower.", "r²SCAN+rVV10": 4.18, "r²SCAN": 4.27, "PBEsol": 3.89, "LDA": 3.85, "HSE06": 4.24}], "agreement": {"margin": 0.1, "all methods": {"on_each_member's_sign": {"agree": 1, "disagree": 0, "too_close_to_tell": 1}, "on_each_pair's_order": {"agree": 1, "disagree": 0}}, "r²SCAN against r²SCAN+rVV10": {"on_each_member's_sign": {"agree": 1, "disagree": 0, "too_close_to_tell": 1}, "on_each_pair's_order": {"agree": 1, "disagree": 0}, "mean_difference": 0.045, "mean_absolute_difference_as_percent_of_the_mean_size": 2.2, "mean_absolute_difference_in_changes_between_members_as_percent_of_their_mean_size": 2.2}, "PBEsol against r²SCAN+rVV10": {"on_each_member's_sign": {"agree": 1, "disagree": 0, "too_close_to_tell": 1}, "on_each_pair's_order": {"agree": 1, "disagree": 0}, "mean_difference": -0.145, "mean_absolute_difference_as_percent_of_the_mean_size": 6.9, "mean_absolute_difference_in_changes_between_members_as_percent_of_their_mean_size": 6.9}, "LDA against r²SCAN+rVV10": {"on_each_member's_sign": {"agree": 1, "disagree": 0, "too_close_to_tell": 1}, "on_each_pair's_order": {"agree": 1, "disagree": 0}, "mean_difference": -0.165, "mean_absolute_difference_as_percent_of_the_mean_size": 7.9, "mean_absolute_difference_in_changes_between_members_as_percent_of_their_mean_size": 7.9}}}, {"quantity": "the energy with no polar shift over the polar form's, on that form's lattice, in meV per cell", "methods_and_checks": ["Plane-wave PAW DFT in VASP, for free-standing layers with static nuclei, each in its method's own structure. Any values in HSE06 or the RPA are instead single points on the r²SCAN+rVV10 structures. Each layer's type of structure is assumed, and it may never have been made in that form. The cell is hexagonal, with 10 atoms. The polar shift is the height of the mobile ion (Cu or Ag) over the middle of the chalcogens' two planes. The barrier is the top of the path over the polar form, with that form's lattice held. Polarisations, energies and gaps weren't checked against measurements. r²SCAN+rVV10's polar displacements are 21% off those measured in bulk crystals."], "members": [{"member": "AgGaP₂S₆", "r²SCAN+rVV10": 0.0, "r²SCAN": -0.02, "PBEsol": 0.0, "LDA": 0.0}, {"member": "CuGaP₂S₆", "note": "In r²SCAN+rVV10, r²SCAN, PBEsol and LDA another form lies lower.", "r²SCAN+rVV10": 217.36, "r²SCAN": 275.34, "PBEsol": 188.37, "LDA": 165.51, "HSE06": 210.92}], "agreement": {"margin": 0.5, "all methods": {"on_each_member's_sign": {"agree": 1, "disagree": 0, "too_close_to_tell": 1}, "on_each_pair's_order": {"agree": 1, "disagree": 0}}, "r²SCAN against r²SCAN+rVV10": {"on_each_member's_sign": {"agree": 1, "disagree": 0, "too_close_to_tell": 1}, "on_each_pair's_order": {"agree": 1, "disagree": 0}, "mean_difference": 29.0, "mean_absolute_difference_as_percent_of_the_mean_size": 26.7, "mean_absolute_difference_in_changes_between_members_as_percent_of_their_mean_size": 26.7}, "PBEsol against r²SCAN+rVV10": {"on_each_member's_sign": {"agree": 1, "disagree": 0, "too_close_to_tell": 1}, "on_each_pair's_order": {"agree": 1, "disagree": 0}, "mean_difference": -14.5, "mean_absolute_difference_as_percent_of_the_mean_size": 13.3, "mean_absolute_difference_in_changes_between_members_as_percent_of_their_mean_size": 13.3}, "LDA against r²SCAN+rVV10": {"on_each_member's_sign": {"agree": 1, "disagree": 0, "too_close_to_tell": 1}, "on_each_pair's_order": {"agree": 1, "disagree": 0}, "mean_difference": -25.9, "mean_absolute_difference_as_percent_of_the_mean_size": 23.9, "mean_absolute_difference_in_changes_between_members_as_percent_of_their_mean_size": 23.9}}}, {"quantity": "the polar shift, in Å", "methods_and_checks": ["Plane-wave PAW DFT in VASP, for free-standing layers with static nuclei, each in its method's own structure. Any values in HSE06 or the RPA are instead single points on the r²SCAN+rVV10 structures. Each layer's type of structure is assumed, and it may never have been made in that form. The cell is hexagonal, with 10 atoms. The polar shift is the height of the mobile ion (Cu or Ag) over the middle of the chalcogens' two planes. The barrier is the top of the path over the polar form, with that form's lattice held. Polarisations, energies and gaps weren't checked against measurements. r²SCAN+rVV10's polar displacements are 21% off those measured in bulk crystals."], "members": [{"member": "AgGaP₂S₆", "r²SCAN+rVV10": -0.002, "r²SCAN": 0.001, "PBEsol": 0.001, "LDA": 0.0}, {"member": "CuGaP₂S₆", "note": "In r²SCAN+rVV10, r²SCAN, PBEsol and LDA another form lies lower.", "r²SCAN+rVV10": 1.323, "r²SCAN": 1.36, "PBEsol": 1.329, "LDA": 1.321}], "agreement": {"margin": 0.01, "all methods": {"on_each_member's_sign": {"agree": 1, "disagree": 0, "too_close_to_tell": 1}, "on_each_pair's_order": {"agree": 1, "disagree": 0}}, "r²SCAN against r²SCAN+rVV10": {"on_each_member's_sign": {"agree": 1, "disagree": 0, "too_close_to_tell": 1}, "on_each_pair's_order": {"agree": 1, "disagree": 0}, "mean_difference": 0.02, "mean_absolute_difference_as_percent_of_the_mean_size": 3.0, "mean_absolute_difference_in_changes_between_members_as_percent_of_their_mean_size": 2.6}, "PBEsol against r²SCAN+rVV10": {"on_each_member's_sign": {"agree": 1, "disagree": 0, "too_close_to_tell": 1}, "on_each_pair's_order": {"agree": 1, "disagree": 0}, "mean_difference": 0.0045, "mean_absolute_difference_as_percent_of_the_mean_size": 0.7, "mean_absolute_difference_in_changes_between_members_as_percent_of_their_mean_size": 0.2}, "LDA against r²SCAN+rVV10": {"on_each_member's_sign": {"agree": 1, "disagree": 0, "too_close_to_tell": 1}, "on_each_pair's_order": {"agree": 1, "disagree": 0}, "mean_difference": 0.0, "mean_absolute_difference_as_percent_of_the_mean_size": 0.3, "mean_absolute_difference_in_changes_between_members_as_percent_of_their_mean_size": 0.3}}}, {"quantity": "the gap, in eV", "methods_and_checks": ["Plane-wave PAW DFT in VASP, for free-standing layers with static nuclei, each in its method's own structure. Any values in HSE06 or the RPA are instead single points on the r²SCAN+rVV10 structures. Each layer's type of structure is assumed, and it may never have been made in that form. The cell is hexagonal, with 10 atoms. The polar shift is the height of the mobile ion (Cu or Ag) over the middle of the chalcogens' two planes. The barrier is the top of the path over the polar form, with that form's lattice held. Polarisations, energies and gaps weren't checked against measurements. r²SCAN+rVV10's polar displacements are 21% off those measured in bulk crystals."], "members": [{"member": "AgGaP₂S₆", "r²SCAN+rVV10": 1.707, "r²SCAN": 1.688, "PBEsol": 1.388, "PBEsol with spin–orbit coupling": 1.379, "LDA": 1.375, "HSE06": 2.406}, {"member": "CuGaP₂S₆", "note": "In r²SCAN+rVV10, r²SCAN, PBEsol and LDA another form lies lower.", "r²SCAN+rVV10": 1.879, "r²SCAN": 1.849, "PBEsol": 1.589, "PBEsol with spin–orbit coupling": 1.578, "LDA": 1.626, "HSE06": 2.655}], "agreement": {"margin": 0.02, "all methods": {"on_each_member's_sign": {"agree": 2, "disagree": 0}, "on_each_pair's_order": {"agree": 1, "disagree": 0}}, "r²SCAN against r²SCAN+rVV10": {"on_each_member's_sign": {"agree": 2, "disagree": 0}, "on_each_pair's_order": {"agree": 1, "disagree": 0}, "mean_difference": -0.0245, "mean_absolute_difference_as_percent_of_the_mean_size": 1.4, "mean_absolute_difference_in_changes_between_members_as_percent_of_their_mean_size": 6.4}, "PBEsol against r²SCAN+rVV10": {"on_each_member's_sign": {"agree": 2, "disagree": 0}, "on_each_pair's_order": {"agree": 1, "disagree": 0}, "mean_difference": -0.305, "mean_absolute_difference_as_percent_of_the_mean_size": 17.0, "mean_absolute_difference_in_changes_between_members_as_percent_of_their_mean_size": 16.9}, "PBEsol with spin–orbit coupling against r²SCAN+rVV10": {"on_each_member's_sign": {"agree": 2, "disagree": 0}, "on_each_pair's_order": {"agree": 1, "disagree": 0}, "mean_difference": -0.315, "mean_absolute_difference_as_percent_of_the_mean_size": 17.5, "mean_absolute_difference_in_changes_between_members_as_percent_of_their_mean_size": 15.7}, "LDA against r²SCAN+rVV10": {"on_each_member's_sign": {"agree": 2, "disagree": 0}, "on_each_pair's_order": {"agree": 1, "disagree": 0}, "mean_difference": -0.293, "mean_absolute_difference_as_percent_of_the_mean_size": 16.3, "mean_absolute_difference_in_changes_between_members_as_percent_of_their_mean_size": 45.9}, "HSE06 against r²SCAN+rVV10": {"on_each_member's_sign": {"agree": 2, "disagree": 0}, "on_each_pair's_order": {"agree": 1, "disagree": 0}, "mean_difference": 0.737, "mean_absolute_difference_as_percent_of_the_mean_size": 41.1, "mean_absolute_difference_in_changes_between_members_as_percent_of_their_mean_size": 44.8}}}]}